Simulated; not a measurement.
{"material": "amorphous Nd₀.₇Dy₀.₃O₁.₅ on InAs", "family": "amorphous insulators on silicon, germanium and other cubic channels", "design": {"channel": "InAs", "host": "Nd", "guest": "Dy", "share": 0.3, "nitrogen": 0}, "what": "one periodic stack of amorphous Nd₀.₇Dy₀.₃O₁.₅ and InAs(001), with two interfaces", "formula": "Dy17In48Nd39As40O96", "method": "A stack is periodic, with two abrupt interfaces on InAs(001), and has no native oxide, interlayer, hydrogen or fixed charge. Both of the channel's faces end in In. The insulator has just enough extra anions to take the electrons of the faces' cut bonds. The insulator was melted and quenched between the faces by the learned potential PET-MAD, with every mass set to 25 u, under restraints that keep the channel whole, its back bonds free of anions, the anions apart and the film unpolarised. Then r²SCAN relaxed it for up to about eight steps at one k-point, with the channel's inner planes held, and lined up the two sides by the potentials at their atoms. The insulator's edges are medians over 6 cells of the glass alone, which PET-MAD quenched and r²SCAN relaxed. They are from PBE0 with 1/ε∞ of exact exchange, in one snapshot of PET-MAD's zero-point and 300 K vibrations. The channel's edges are HSE06's at r²SCAN's lattice, with the valence edge raised as spin–orbit coupling raises r²SCAN's. The code is our DFT code, but for the channel's lattice and spin–orbit shift and the glass's ε∞, which are VASP's.", "check_against_measurements": {"summary": "This method failed its check, against internal photoemission from one group on 12 channels and photoemission from seven groups on silicon. Between channels, a change in the insulator's conduction edge over the channel's valence edge was 0.68 eV off (root mean square), where 0.5 was allowed and predicting no change gives 0.70. A change of insulator was 0.69 eV off for electrons, against 0.64, and 0.87 for holes, against 0.92. Without silica, both were about twice as far off as predicting no change. Against internal photoemission, the conduction edges of insulators other than silica lay 0.5 eV too low on silicon, on average, and 0.5 eV too high on germanium. Barriers for holes were 0.7 eV too high on average, and Al₂O₃'s and HfO₂'s on silicon 0.9 to 2.3 eV too high. Nine of the alloy channels weren't compared, SiGe among them. The channel's gap, which the barrier for electrons subtracts, is unchecked, as are the density, the permittivity and the bonds.", "properties": {}}, "known_limit": "Where our DFT code holds a lanthanide's 4f shell in the core, it uses pslibrary's PAW files with an added f projector. That projector was set by agreement with VASP, so a repeat in VASP isn't wholly independent.", "caveats": ["The potential feels no long-range field, and it sets where the ions near the interface end up, and so the interface's dipole. Melting eight pairs again in r²SCAN moved their mean barriers by up to 0.7 eV, and the standard errors leave that out.", "A stack has a gap if r²SCAN gives it over 0.3 eV at its one k-point. The others are averaged in, and the mean is unsound if they are the majority.", "The learned potential treated Dy as Y. DFT has Dy with its 4f shell in the core, so the edges leave out any 4f levels.", "The learned potential treated Nd as La. DFT has Nd with its 4f shell in the core, so the edges leave out any 4f levels.", "By our own rule, a cell is partly crystallised if its cations' strongest Bragg peak is over half a perfect crystal's. Glassy ones have 0.15 to 0.4 of it, and some lie between.", "The hybrid's gaps of these glasses can miss those of real films by about 2 eV either way. Silica's is 9.9 eV against a measured 8.9 (Afanas'ev and Stesmans, 2000)."], "this_stack": {"electron_barrier_ev": 2.679, "hole_barrier_ev": 2.109, "r2scan_gap_at_one_k_point_ev": 1.213}, "mean_of_all_stacks": {"electron_barrier_ev": 3.007, "hole_barrier_ev": 1.781, "percent_with_a_gap": 100.0}, "partly_crystallised": false, "strongest_bragg_peak_of_the_cations": 0.299, "mean_atom_of_the_channel_faces": {"bonds_to_insulator_anions": 2.25, "bonds_to_insulator_cations": 0.0, "bonds_along_the_face": 0.0, "share_with_under_four_bonds": 0.0}, "largest_force_left_ev_angstrom": 0.257, "quench_ps": 13.8, "structure_from_learned_potential": {"lattice_angstrom": [[12.219, 0.0, 0.0], [0.0, 12.219, 0.0], [0.0, 0.0, 34.577]], "sites_fractional": [["In", 0.0176, 0.0028, 0.4388], ["In", 0.2148, 0.251, 0.4476], ["In", 0.9829, 0.4898, 0.4357], ["In", 0.2763, 0.7685, 0.4416], ["In", 0.4724, 0.0036, 0.44], ["In", 0.808, 0.2506, 0.4535], ["In", 0.5006, 0.5057, 0.4387], ["In", 0.7383, 0.7376, 0.4446], ["As", 0.1193, 0.3746, 0.3954], ["As", 0.3575, 0.1348, 0.3975], ["As", 0.1283, 0.8633, 0.3977], ["As", 0.3767, 0.6281, 0.3955], ["As", 0.6333, 0.3587, 0.4066], ["As", 0.8814, 0.1229, 0.3978], ["As", 0.6258, 0.8846, 0.4034], ["As", 0.8661, 0.6282, 0.3954], ["In", 0.9992, 0.249, 0.3513], ["In", 0.2508, 0.9999, 0.3529], ["In", 0.9976, 0.7457, 0.3519], ["In", 0.2491, 0.4999, 0.3527], ["In", 0.4992, 0.2479, 0.3556], ["In", 0.7482, 0.0003, 0.3542], ["In", 0.5068, 0.7559, 0.3537], ["In", 0.7419, 0.4908, 0.3546], ["As", 0.125, 0.125, 0.3092], ["As", 0.375, 0.375, 0.3092], ["As", 0.125, 0.625, 0.3092], ["As", 0.375, 0.875, 0.3092], ["As", 0.625, 0.125, 0.3092], ["As", 0.875, 0.375, 0.3092], ["As", 0.625, 0.625, 0.3092], ["As", 0.875, 0.875, 0.3092], ["In", 0.0, 0.0, 0.265], ["In", 0.25, 0.25, 0.265], ["In", 0.0, 0.5, 0.265], ["In", 0.25, 0.75, 0.265], ["In", 0.5, 0.0, 0.265], ["In", 0.75, 0.25, 0.265], ["In", 0.5, 0.5, 0.265], ["In", 0.75, 0.75, 0.265], ["As", 0.125, 0.375, 0.2209], ["As", 0.375, 0.125, 0.2209], ["As", 0.125, 0.875, 0.2209], ["As", 0.375, 0.625, 0.2209], ["As", 0.625, 0.375, 0.2209], ["As", 0.875, 0.125, 0.2209], ["As", 0.625, 0.875, 0.2209], ["As", 0.875, 0.625, 0.2209], ["In", 0.0, 0.25, 0.1767], ["In", 0.25, 0.0, 0.1767], ["In", 0.0, 0.75, 0.1767], ["In", 0.25, 0.5, 0.1767], ["In", 0.5, 0.25, 0.1767], ["In", 0.75, 0.0, 0.1767], ["In", 0.5, 0.75, 0.1767], ["In", 0.75, 0.5, 0.1767], ["As", 0.125, 0.125, 0.1325], ["As", 0.375, 0.375, 0.1325], ["As", 0.125, 0.625, 0.1325], ["As", 0.375, 0.875, 0.1325], ["As", 0.625, 0.125, 0.1325], ["As", 0.875, 0.375, 0.1325], ["As", 0.625, 0.625, 0.1325], ["As", 0.875, 0.875, 0.1325], ["In", 0.9977, 0.0038, 0.0871], ["In", 0.2578, 0.2464, 0.0881], ["In", 0.9938, 0.5045, 0.0891], ["In", 0.2489, 0.7551, 0.0896], ["In", 0.4978, 0.0036, 0.0862], ["In", 0.7565, 0.2444, 0.0875], ["In", 0.5003, 0.4976, 0.0903], ["In", 0.751, 0.7481, 0.0877], ["As", 0.1281, 0.3834, 0.0459], ["As", 0.4016, 0.1517, 0.0415], ["As", 0.1359, 0.8879, 0.0435], ["As", 0.3823, 0.6327, 0.0463], ["As", 0.636, 0.3825, 0.0479], ["As", 0.8756, 0.1179, 0.0354], ["As", 0.6294, 0.8727, 0.0399], ["As", 0.8704, 0.6215, 0.0421], ["In", 0.0186, 0.2513, 0.0015], ["In", 0.2682, 0.0263, 0.0055], ["In", 0.0007, 0.7592, 0.0068], ["In", 0.2269, 0.5399, 0.0074], ["In", 0.5784, 0.2543, 0.9913], ["In", 0.7542, 0.9761, 0.9876], ["In", 0.5254, 0.7264, 0.9979], ["In", 0.744, 0.4912, 0.9935], ["O", 0.0812, 0.8319, 0.7156], ["O", 0.1422, 0.1643, 0.8932], ["Nd", 0.522, 0.4616, 0.5747], ["O", 0.3867, 0.8772, 0.4704], ["Dy", 0.3543, 0.9886, 0.5278], ["Dy", 0.4074, 0.2594, 0.7821], ["Dy", 0.4933, 0.7239, 0.6028], ["Nd", 0.8839, 0.1808, 0.612], ["O", 0.8907, 0.8257, 0.6212], ["O", 0.6273, 0.6038, 0.9704], ["O", 0.1382, 0.3098, 0.5018], ["O", 0.7323, 0.9776, 0.828], ["O", 0.9459, 0.9585, 0.8862], ["O", 0.9422, 0.4416, 0.8746], ["O", 0.402, 0.9534, 0.7887], ["Dy", 0.6112, 0.5356, 0.8495], ["O", 0.678, 0.3691, 0.8704], ["Nd", 0.4373, 0.5944, 0.758], ["O", 0.8535, 0.1682, 0.5026], ["O", 0.9925, 0.3209, 0.9469], ["O", 0.5213, 0.7329, 0.7191], ["Nd", 0.2911, 0.5192, 0.8517], ["O", 0.0312, 0.4029, 0.7122], ["O", 0.7361, 0.8563, 0.5423], ["Nd", 0.4609, 0.7072, 0.51], ["O", 0.355, 0.4315, 0.794], ["O", 0.8951, 0.8545, 0.9726], ["O", 0.4345, 0.944, 0.8704], ["Nd", 0.264, 0.7753, 0.9419], ["O", 0.5435, 0.4899, 0.7107], ["O", 0.6107, 0.6342, 0.4619], ["O", 0.8894, 0.3258, 0.6548], ["O", 0.4648, 0.1339, 0.7369], ["O", 0.1216, 0.6549, 0.977], ["Nd", 0.3893, 0.4342, 0.6727], ["O", 0.3559, 0.9273, 0.9674], ["Nd", 0.2138, 0.0097, 0.7695], ["Dy", 0.0371, 0.9004, 0.5862], ["Nd", 0.2549, 0.2484, 0.5965], ["O", 0.73, 0.6447, 0.8746], ["O", 0.2204, 0.3906, 0.6393], ["O", 0.3809, 0.1541, 0.917], ["O", 0.469, 0.4673, 0.8857], ["O", 0.966, 0.6837, 0.8986], ["Nd", 0.0516, 0.4436, 0.6469], ["Nd", 0.1062, 0.7173, 0.7778], ["Nd", 0.5612, 0.1628, 0.6168], ["O", 0.2451, 0.1742, 0.8009], ["O", 0.301, 0.7437, 0.7635], ["Nd", 0.9416, 0.2165, 0.7205], ["O", 0.5111, 0.5679, 0.635], ["Nd", 0.8623, 0.4822, 0.7456], ["O", 0.2846, 0.9629, 0.7051], ["Nd", 0.1832, 0.4176, 0.7533], ["O", 0.3475, 0.7612, 0.638], ["Nd", 0.4737, 0.9197, 0.7249], ["O", 0.1568, 0.1477, 0.9792], ["Nd", 0.8095, 0.9316, 0.7683], ["O", 0.4669, 0.3307, 0.9525], ["O", 0.2367, 0.7061, 0.8763], ["O", 0.7035, 0.3444, 0.9603], ["Nd", 0.0419, 0.5176, 0.9288], ["Nd", 0.2916, 0.0838, 0.8627], ["Dy", 0.0604, 0.8288, 0.8692], ["O", 0.6227, 0.3477, 0.6164], ["Nd", 0.7679, 0.2945, 0.814], ["O", 0.9388, 0.0658, 0.6607], ["O", 0.0596, 0.547, 0.485], ["O", 0.7621, 0.3216, 0.7306], ["O", 0.7868, 0.5511, 0.6846], ["Nd", 0.8886, 0.6025, 0.841], ["O", 0.8344, 0.6891, 0.4916], ["Nd", 0.7853, 0.7099, 0.571], ["Nd", 0.2008, 0.6649, 0.5901], ["Dy", 0.7962, 0.0153, 0.5343], ["O", 0.1785, 0.3975, 0.8863], ["O", 0.139, 0.5047, 0.5662], ["O", 0.7262, 0.0742, 0.5905], ["O", 0.47, 0.6359, 0.8242], ["O", 0.1432, 0.5437, 0.8047], ["Nd", 0.9417, 0.7244, 0.6837], ["O", 0.0372, 0.2663, 0.5801], ["O", 0.7098, 0.9197, 0.9301], ["O", 0.3174, 0.3067, 0.7232], ["O", 0.1481, 0.874, 0.6332], ["O", 0.6054, 0.6355, 0.5541], ["O", 0.2496, 0.6914, 0.4941], ["O", 0.4071, 0.2591, 0.6437], ["Nd", 0.046, 0.2922, 0.8521], ["Nd", 0.7217, 0.5085, 0.5021], ["Nd", 0.3595, 0.8038, 0.8306], ["O", 0.4448, 0.5238, 0.4952], ["Nd", 0.2604, 0.4812, 0.5089], ["O", 0.1418, 0.1012, 0.4624], ["O", 0.3513, 0.343, 0.4646], ["O", 0.866, 0.2076, 0.8738], ["Nd", 0.0603, 0.1294, 0.5233], ["O", 0.7484, 0.4981, 0.8048], ["O", 0.0425, 0.7464, 0.5562], ["Nd", 0.9943, 0.4183, 0.5353], ["O", 0.1582, 0.9178, 0.9152], ["O", 0.9427, 0.0398, 0.5678], ["Nd", 0.0433, 0.047, 0.9327], ["O", 0.2809, 0.5502, 0.7156], ["O", 0.624, 0.0985, 0.9751], ["O", 0.1046, 0.6332, 0.6521], ["O", 0.4348, 0.2031, 0.8422], ["O", 0.9669, 0.7651, 0.8186], ["Dy", 0.6518, 0.1595, 0.7328], ["O", 0.0925, 0.1051, 0.7296], ["O", 0.6095, 0.3638, 0.5208], ["O", 0.636, 0.9822, 0.7523], ["O", 0.3913, 0.1018, 0.5762], ["O", 0.6854, 0.18, 0.6701], ["O", 0.8546, 0.5267, 0.9472], ["Nd", 0.7927, 0.7216, 0.9322], ["O", 0.3746, 0.3462, 0.5517], ["Dy", 0.5254, 0.2729, 0.8911], ["O", 0.3731, 0.6141, 0.5654], ["O", 0.4708, 0.0929, 0.4921], ["O", 0.216, 0.1077, 0.6445], ["O", 0.1832, 0.9967, 0.5532], ["Dy", 0.3458, 0.1527, 0.6899], ["O", 0.2842, 0.4852, 0.9537], ["Nd", 0.5553, 0.0455, 0.8208], ["O", 0.8223, 0.1091, 0.7557], ["O", 0.1779, 0.8933, 0.8226], ["O", 0.6516, 0.7677, 0.6322], ["Dy", 0.465, 0.5125, 0.9457], ["Nd", 0.5116, 0.9981, 0.9318], ["Dy", 0.7205, 0.3675, 0.6692], ["O", 0.6054, 0.2252, 0.791], ["O", 0.8395, 0.5196, 0.5531], ["O", 0.8688, 0.4025, 0.4708], ["Dy", 0.7821, 0.0354, 0.8826], ["O", 0.9627, 0.6381, 0.7432], ["O", 0.6155, 0.1153, 0.8849], ["Nd", 0.3266, 0.9561, 0.6207], ["Nd", 0.2595, 0.2835, 0.9404], ["Dy", 0.4659, 0.2719, 0.504], ["O", 0.4734, 0.0234, 0.6589], ["Nd", 0.2426, 0.7389, 0.692], ["Dy", 0.8223, 0.3507, 0.9147], ["O", 0.8097, 0.8502, 0.7033], ["O", 0.9512, 0.3254, 0.7893], ["Nd", 0.021, 0.7378, 0.4927], ["O", 0.9666, 0.9369, 0.4911], ["Nd", 0.756, 0.9296, 0.6471], ["Dy", 0.6217, 0.6339, 0.6804], ["O", 0.4198, 0.8535, 0.5615], ["O", 0.4348, 0.6983, 0.9475], ["Dy", 0.0999, 0.9976, 0.6789]]}, "structure_after_r2scan": {"lattice_angstrom": [[12.219, 0.0, 0.0], [0.0, 12.219, 0.0], [0.0, 0.0, 34.577]], "sites_fractional": [["In", 0.0193, 0.9977, 0.4403], ["In", 0.1963, 0.2586, 0.452], ["In", 0.9749, 0.4897, 0.4393], ["In", 0.2723, 0.7683, 0.4412], ["In", 0.4625, 0.0036, 0.4433], ["In", 0.7978, 0.2509, 0.4535], ["In", 0.4986, 0.512, 0.4419], ["In", 0.729, 0.7533, 0.4577], ["As", 0.1113, 0.378, 0.3966], ["As", 0.3525, 0.1389, 0.3998], ["As", 0.1292, 0.865, 0.396], ["As", 0.3774, 0.6292, 0.3957], ["As", 0.6303, 0.3626, 0.4079], ["As", 0.8812, 0.1213, 0.3993], ["As", 0.6235, 0.8873, 0.4072], ["As", 0.8594, 0.6371, 0.4009], ["In", 0.9973, 0.2468, 0.3525], ["In", 0.2536, 0.0028, 0.3535], ["In", 0.9936, 0.7422, 0.3537], ["In", 0.248, 0.4993, 0.354], ["In", 0.4977, 0.2461, 0.3572], ["In", 0.7476, 0.9997, 0.3558], ["In", 0.5086, 0.7576, 0.3553], ["In", 0.7454, 0.4957, 0.3569], ["As", 0.125, 0.125, 0.3092], ["As", 0.375, 0.375, 0.3092], ["As", 0.125, 0.625, 0.3092], ["As", 0.375, 0.875, 0.3092], ["As", 0.625, 0.125, 0.3092], ["As", 0.875, 0.375, 0.3092], ["As", 0.625, 0.625, 0.3092], ["As", 0.875, 0.875, 0.3092], ["In", 0.0, 0.0, 0.265], ["In", 0.25, 0.25, 0.265], ["In", 0.0, 0.5, 0.265], ["In", 0.25, 0.75, 0.265], ["In", 0.5, 0.0, 0.265], ["In", 0.75, 0.25, 0.265], ["In", 0.5, 0.5, 0.265], ["In", 0.75, 0.75, 0.265], ["As", 0.125, 0.375, 0.2209], ["As", 0.375, 0.125, 0.2209], ["As", 0.125, 0.875, 0.2209], ["As", 0.375, 0.625, 0.2209], ["As", 0.625, 0.375, 0.2209], ["As", 0.875, 0.125, 0.2209], ["As", 0.625, 0.875, 0.2209], ["As", 0.875, 0.625, 0.2209], ["In", 0.0, 0.25, 0.1767], ["In", 0.25, 0.0, 0.1767], ["In", 0.0, 0.75, 0.1767], ["In", 0.25, 0.5, 0.1767], ["In", 0.5, 0.25, 0.1767], ["In", 0.75, 0.0, 0.1767], ["In", 0.5, 0.75, 0.1767], ["In", 0.75, 0.5, 0.1767], ["As", 0.125, 0.125, 0.1325], ["As", 0.375, 0.375, 0.1325], ["As", 0.125, 0.625, 0.1325], ["As", 0.375, 0.875, 0.1325], ["As", 0.625, 0.125, 0.1325], ["As", 0.875, 0.375, 0.1325], ["As", 0.625, 0.625, 0.1325], ["As", 0.875, 0.875, 0.1325], ["In", 0.9972, 0.0044, 0.0848], ["In", 0.26, 0.2441, 0.087], ["In", 0.9968, 0.5019, 0.0889], ["In", 0.2481, 0.7559, 0.0879], ["In", 0.4966, 0.0034, 0.0845], ["In", 0.7553, 0.2457, 0.0856], ["In", 0.4988, 0.497, 0.089], ["In", 0.7519, 0.7472, 0.0862], ["As", 0.1303, 0.3831, 0.046], ["As", 0.4036, 0.1529, 0.0397], ["As", 0.136, 0.8885, 0.0404], ["As", 0.3792, 0.6297, 0.045], ["As", 0.6347, 0.3835, 0.0457], ["As", 0.8733, 0.1177, 0.0325], ["As", 0.627, 0.8686, 0.0386], ["As", 0.8761, 0.6194, 0.0416], ["In", 0.0197, 0.2554, 0.9996], ["In", 0.2683, 0.0311, 0.0011], ["In", 0.0009, 0.7576, 0.0031], ["In", 0.2264, 0.5361, 0.0035], ["In", 0.6074, 0.2546, 0.9861], ["In", 0.747, 0.9668, 0.9837], ["In", 0.5248, 0.7193, 0.9964], ["In", 0.7533, 0.4924, 0.9923], ["O", 0.0684, 0.8381, 0.7144], ["O", 0.1321, 0.1706, 0.8861], ["Nd", 0.5081, 0.4641, 0.5742], ["O", 0.3801, 0.8743, 0.473], ["Dy", 0.3391, 0.9913, 0.5303], ["Dy", 0.3966, 0.2607, 0.778], ["Dy", 0.4757, 0.7203, 0.6032], ["Nd", 0.8679, 0.1745, 0.6146], ["O", 0.8699, 0.8283, 0.6156], ["O", 0.6319, 0.6038, 0.9674], ["O", 0.1243, 0.3096, 0.5074], ["O", 0.7224, 0.9757, 0.8262], ["O", 0.9362, 0.9668, 0.8839], ["O", 0.933, 0.4508, 0.8704], ["O", 0.3954, 0.9543, 0.7849], ["Dy", 0.6, 0.5394, 0.8425], ["O", 0.6672, 0.3758, 0.8653], ["Nd", 0.4192, 0.6021, 0.7533], ["O", 0.8371, 0.1575, 0.501], ["O", 0.0307, 0.3389, 0.9466], ["O", 0.5124, 0.7354, 0.7168], ["Nd", 0.2837, 0.526, 0.8464], ["O", 0.0213, 0.4023, 0.7109], ["O", 0.7174, 0.8558, 0.5294], ["Nd", 0.4438, 0.7061, 0.5116], ["O", 0.3441, 0.4349, 0.7912], ["O", 0.8817, 0.8407, 0.9706], ["O", 0.4237, 0.9472, 0.8666], ["Nd", 0.2621, 0.7775, 0.9366], ["O", 0.5257, 0.4923, 0.711], ["O", 0.6045, 0.6375, 0.468], ["O", 0.8808, 0.3286, 0.653], ["O", 0.4502, 0.1382, 0.7299], ["O", 0.1263, 0.6548, 0.9706], ["Nd", 0.3835, 0.4261, 0.6706], ["O", 0.3521, 0.9337, 0.9616], ["Nd", 0.2158, 0.9969, 0.7647], ["Dy", 0.0274, 0.905, 0.5826], ["Nd", 0.2458, 0.2352, 0.5968], ["O", 0.7181, 0.6423, 0.8698], ["O", 0.2097, 0.3725, 0.6414], ["O", 0.3715, 0.1679, 0.9126], ["O", 0.458, 0.4715, 0.88], ["O", 0.9558, 0.6898, 0.8936], ["Nd", 0.0451, 0.4402, 0.6433], ["Nd", 0.0883, 0.728, 0.7749], ["Nd", 0.5456, 0.1602, 0.6207], ["O", 0.2458, 0.1583, 0.7955], ["O", 0.2832, 0.7505, 0.7595], ["Nd", 0.9429, 0.217, 0.7175], ["O", 0.4911, 0.5647, 0.6348], ["Nd", 0.8621, 0.4823, 0.7405], ["O", 0.284, 0.9535, 0.6992], ["Nd", 0.1755, 0.4369, 0.7486], ["O", 0.33, 0.7574, 0.6374], ["Nd", 0.47, 0.9225, 0.7201], ["O", 0.1524, 0.1477, 0.9753], ["Nd", 0.7956, 0.9343, 0.7652], ["O", 0.5127, 0.3389, 0.9459], ["O", 0.2417, 0.7066, 0.874], ["O", 0.7516, 0.3328, 0.9649], ["Nd", 0.0369, 0.5245, 0.9227], ["Nd", 0.2868, 0.0873, 0.8578], ["Dy", 0.0438, 0.8358, 0.8658], ["O", 0.5931, 0.3503, 0.6202], ["Nd", 0.7598, 0.3018, 0.8073], ["O", 0.9372, 0.081, 0.664], ["O", 0.0581, 0.5379, 0.4886], ["O", 0.7557, 0.3214, 0.7301], ["O", 0.7738, 0.5496, 0.6846], ["Nd", 0.8766, 0.6096, 0.8369], ["O", 0.8344, 0.681, 0.4974], ["Nd", 0.767, 0.7149, 0.5678], ["Nd", 0.1858, 0.6698, 0.5936], ["Dy", 0.7692, 0.0202, 0.5367], ["O", 0.1673, 0.411, 0.8811], ["O", 0.1191, 0.5038, 0.5729], ["O", 0.7062, 0.0687, 0.5933], ["O", 0.4568, 0.6423, 0.8187], ["O", 0.1364, 0.5587, 0.8005], ["Nd", 0.9276, 0.7308, 0.6814], ["O", 0.0124, 0.2653, 0.5798], ["O", 0.6985, 0.9175, 0.926], ["O", 0.3035, 0.3192, 0.7234], ["O", 0.1355, 0.8696, 0.6303], ["O", 0.5888, 0.6373, 0.5549], ["O", 0.2364, 0.6903, 0.4927], ["O", 0.3888, 0.2433, 0.6471], ["Nd", 0.0299, 0.3008, 0.8477], ["Nd", 0.7177, 0.5074, 0.5041], ["Nd", 0.3497, 0.8062, 0.8263], ["O", 0.4295, 0.5237, 0.4964], ["Nd", 0.2491, 0.4822, 0.5143], ["O", 0.1298, 0.107, 0.4648], ["O", 0.3319, 0.3473, 0.4689], ["O", 0.8588, 0.222, 0.8695], ["Nd", 0.0381, 0.1347, 0.5242], ["O", 0.7476, 0.4995, 0.8003], ["O", 0.0496, 0.749, 0.5565], ["Nd", 0.9828, 0.4215, 0.5388], ["O", 0.1516, 0.918, 0.9109], ["O", 0.9211, 0.0404, 0.5674], ["Nd", 0.0459, 0.0534, 0.9267], ["O", 0.274, 0.5556, 0.7104], ["O", 0.6242, 0.0931, 0.9716], ["O", 0.0871, 0.6317, 0.6527], ["O", 0.4263, 0.1978, 0.8368], ["O", 0.9474, 0.7756, 0.8148], ["Dy", 0.6463, 0.16, 0.7301], ["O", 0.1152, 0.1175, 0.7219], ["O", 0.5975, 0.37, 0.5221], ["O", 0.6239, 0.9879, 0.7515], ["O", 0.3866, 0.0942, 0.5802], ["O", 0.6839, 0.1832, 0.6681], ["O", 0.8524, 0.5337, 0.943], ["Nd", 0.7851, 0.7159, 0.9279], ["O", 0.3645, 0.3443, 0.5545], ["Dy", 0.5136, 0.2761, 0.8847], ["O", 0.3549, 0.61, 0.5652], ["O", 0.4556, 0.0962, 0.4949], ["O", 0.2061, 0.0977, 0.6419], ["O", 0.1686, 0.0201, 0.5542], ["Dy", 0.3003, 0.1643, 0.6936], ["O", 0.2903, 0.467, 0.9534], ["Nd", 0.5469, 0.0462, 0.8167], ["O", 0.8207, 0.1096, 0.7523], ["O", 0.1662, 0.8896, 0.818], ["O", 0.6408, 0.7557, 0.629], ["Dy", 0.4634, 0.5099, 0.9408], ["Nd", 0.5004, 0.0104, 0.9267], ["Dy", 0.7132, 0.3675, 0.668], ["O", 0.5975, 0.2227, 0.788], ["O", 0.8248, 0.525, 0.5562], ["O", 0.8612, 0.4004, 0.4746], ["Dy", 0.7702, 0.037, 0.8799], ["O", 0.9524, 0.644, 0.7399], ["O", 0.6062, 0.1201, 0.8814], ["Nd", 0.3253, 0.9526, 0.6245], ["Nd", 0.2284, 0.2901, 0.932], ["Dy", 0.4532, 0.2767, 0.5053], ["O", 0.5047, 0.9842, 0.6544], ["Nd", 0.2264, 0.7398, 0.6906], ["Dy", 0.8053, 0.3657, 0.9064], ["O", 0.7947, 0.8539, 0.7015], ["O", 0.9465, 0.3251, 0.7871], ["Nd", 0.0249, 0.7316, 0.4944], ["O", 0.9843, 0.9223, 0.4921], ["Nd", 0.7212, 0.9189, 0.6447], ["Dy", 0.6073, 0.6285, 0.6793], ["O", 0.3972, 0.8501, 0.5627], ["O", 0.427, 0.6928, 0.9481], ["Dy", 0.0892, 0.9952, 0.676]]}, "definitions": "The barrier for holes is the channel's valence edge less the insulator's, and that for electrons is the insulator's conduction edge less the channel's. By our own rule, the glass's valence edge passes over one filled level for every 20 anions, which in oxides usually puts it 0.2 to 0.7 eV under the highest, and with nitrogen can put it further. Its conduction edge passes over up to as many empty levels that are spread over fewer than ten atoms.", "run_times": ["r²SCAN and HSE06 on the channel's crystal in our DFT code (8 atoms): 52 s on 16 vCPUs (AMD EPYC).", "melt, quench and vibrations of the glass with PET-MAD, 6 runs (100 atoms): 1,893 to 3,154 s each on 4 vCPUs (AMD EPYC).", "r²SCAN relaxation of the glass in our DFT code, 6 runs (100 atoms): 210 to 644 s each on 16 vCPUs (Intel Xeon).", "levels of the glass in our DFT code, once with HSE06 and twice with dielectric-dependent PBE0, 6 runs (100 atoms): 318 to 732 s each on 16 vCPUs (Intel Xeon).", "melt and quench of the insulator on the channel with PET-MAD, 10 runs (240 atoms): 828 to 2,774 s each on 16 vCPUs (AMD EPYC, Intel Xeon).", "r²SCAN relaxation of the stack in our DFT code, 10 runs (240 atoms): 406 to 1,346 s each on 16 vCPUs (AMD EPYC, Intel Xeon)."]}